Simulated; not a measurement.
{"formula": "AgMnTaS4", "space_group": "Imma", "property": "electric field gradients and quadrupole couplings", "method": {"name": "r²SCAN", "program": "dft", "known_error": "In our tests on 74 crystals, none a known magnet or with a U, 83 quadrupole couplings lay typically 10% from the measured ones, but small ones can be far off, and in four salts with nearly degenerate d orbitals Fe's Mössbauer splittings were mostly 1.6 to 3 times too large."}, "notes": ["The gradients are for atoms at rest. Vzz is the tensor's principal value of largest size. A coupling is the size of eQVzz/h, for the isotope's tabulated quadrupole moment Q (Stone, IAEA, INDC(NDS)-0833, 2021). A site's number counts its element's sites in the structure's order.", "Spin–orbit coupling is left out, which can move the gradients at and beside Ta. In our tests it moved some heavy elements' by next to nothing, and Bi's in Bi₂Se₃ by over half.", "The gradients are those of the magnetic state, whose order, uneven filling of the orbitals or slight distortion can give a site a gradient or an asymmetry that the structure's symmetry forbids. Where it makes a site's atoms differ, the largest is given. An NQR line leaves out the hyperfine field of that order, which would split it.", "The remaining notes are on the crystal's structure and ground state.", "Without a U, r²SCAN can turn an insulating sulfide or selenide with moments into a metal, as r²SCAN did GaV₄S₈ in our tests, though most such metals had no gap in HSE06 either.", "r²SCAN can give a metal moments that are too large, or that the real one lacks, and can choose the wrong order."], "caution": "Some of these results are doubtful; see the notes after them.", "values": {"sites": {"Ag": {"Vzz_1e21_V_per_m2": 2.35, "asymmetry": 0.51}, "Mn": {"Vzz_1e21_V_per_m2": 4.14, "asymmetry": 0.5, "Vzz_axis": "at 88° to its shortest bond (to S)", "isotope": "55Mn", "quadrupole_coupling_size_MHz": 33.0, "highest_NQR_line_MHz": 9.49}, "Ta": {"Vzz_1e21_V_per_m2": 9.09, "asymmetry": 0.69, "isotope": "181Ta", "quadrupole_coupling_size_MHz": 697, "highest_NQR_line_MHz": 142}, "S1": {"Vzz_1e21_V_per_m2": -1.81, "asymmetry": 0.72, "isotope": "33S", "quadrupole_coupling_size_MHz": 3.05, "highest_NQR_line_MHz": 1.65}, "S2": {"Vzz_1e21_V_per_m2": 1.07, "asymmetry": 0.93, "isotope": "33S", "quadrupole_coupling_size_MHz": 1.8, "highest_NQR_line_MHz": 1.02}}}, "structure": {"cell": {"a": 7.147, "b": 7.343, "c": 10.931}, "sites": [["Ag", "4e", 0, 0.25, 0.612], ["Mn", "4a", 0, 0, 0], ["Ta", "4c", 0.25, 0.25, 0.25], ["S", "8h", 0, 0.0181, 0.248], ["S", "8i", 0.2283, 0.25, 0.0261]], "relaxed_in": "r²SCAN", "starting_structure": "a calculated one from the Alexandria database"}, "ground_state": {"method": "r²SCAN", "program": "dft", "energy_above_hull_meV_per_atom": 27, "magnetic_order": "antiferromagnetic"}, "notes_on_the_results": {"notes": ["By Löwdin's projections, Mn's d orbitals hold 5.33 electrons, and dxy + dx²−y² − (dxz + dyz)/2 − dz² is −0.01, with z along the axis of Vzz. These counts move charge from anions to cations, so they compare only between sites with like neighbours, and to about 0.03 electron. A positive imbalance makes Vzz more positive, but uneven p orbitals, which aren't counted, often outweigh it.", "At Ag, Ta, S1 and S2, a coarser mesh of k-points may change the gradient by up to a quarter, or by 0.04 × 10²¹ V/m² where it is small.", "Where the asymmetry is near 1, Vzz's sign and axis say little."]}, "run_times": {"this_property": ["r²SCAN single point with electric field gradients, 2 runs (14 atoms, spin-polarised): 67 s (300 k-points) and 1.8 min (9×9×9 k-mesh) on 16 vCPUs (AMD EPYC).", "r²SCAN single point (14 atoms, 384 k-points, spin-polarised): 77 s on 16 vCPUs (AMD EPYC).", "Together these used 67 vCPU-minutes."]}}